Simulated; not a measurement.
{"formula": "BAs", "space_group": "F-43m", "property": "a dopant's or impurity's charge states, levels and formation energy", "of": {"defect": "S on As's site"}, "series": ["Guests on As's site in BAs (F-43m)", "S on As's site in different crystals"], "results": {"r²SCAN": {"method": {"name": "r²SCAN supercell at one k-point, searched from several starting structures in PBEsol, corrected for its size, and set against HSE06's band edges, with the energies of the states that are stable or nearly so from a larger supercell of 128 atoms at four k-points", "program": "VASP 6.6.1 for the supercells and the alignment of the band edges, and our DFT code for the host's permittivities, gap in HSE06 and competing phases, with our own scripts for the search, the relaxations and the size correction", "known_error": "As it's run here, 16 levels of single donors were 0.12 eV from measured ones on average, or 39% of their mean depth. It gave no value for 4 more, which may be the harder ones. The tests of the method as it's run here weren't blind: the calculation, and our rules for which values count, were refined after results on those cases had been seen, though nothing was fitted to them. With earlier builds and no larger supercell, a blind test missed our pass mark on 20 donors, whose depths were 0.15 eV from measured ones on average (75% of the mean depth). Formation energies were checked only for 8 interstitial 3d metals in Si, and were 0.43 eV (16%) from measured ones on average, and mostly too low.", "formation_energies": "They are VASP's, all lowered by 0.04 eV, which is our DFT code's difference from it on single points at a charge of +1, each with its own elements. That is because VASP's PAW files here are lighter."}, "values": {"host_band_gap_in_HSE06_eV": 1.83, "stable_charges": [1, 0], "further_charges_may_be_stable": true, "transition_levels": [{"charges": "+1/0", "above_valence_band_eV": 1.62, "below_conduction_band_eV": 0.21}], "formation_energy_with_fermi_level_at_valence_band_top_eV": {"+1": 0.85, "0": 2.47, "-1": 4.91}, "formation_energy_with_fermi_level_in_mid_gap_eV": 1.77, "growth_for_these_energies": {"favours_the_defect": "most", "chemical_potentials_from_elements_at_0_K_eV": {"S": -0.73, "As": 0.0}, "in_equilibrium_with": ["the phases into which the crystal would decompose, in its place", "solid B₆As from the Materials Project", "solid B₆S from our own calculations"]}, "unpaired_electrons": {"+1": 0, "0": 1}, "capture_of_a_carrier": {"check_of_the_relaxation_energy": {"method": "r²SCAN in VASP, on its own structures, corrected for each cell's size", "in_the_first_supercell_at_one_k_point_eV": 0.49, "in_128_atoms_with_four_k_points_eV": 0.48}, "charge_before": 0, "captures": "hole", "zero_phonon_line_eV": 1.62, "relaxation_energy_eV": 0.49, "mean_phonon_energy_meV": 46, "huang_rhys_factor": 10.7, "classical_barrier_to_nonradiative_capture_eV": 0.65, "emission_peak_if_radiative_eV": 1.13, "emission_width_at_300_K_eV": 0.42}}, "bader_charges": {"method": "Bader's partition of r²SCAN's density in our DFT code, on VASP's structures and spins, in units of e. They are usually much smaller than formal charges.", "by_the_cell's_charge": {"+1": {"guest": -1.11, "atom_that_it_replaces": -0.21, "nearest_neighbours": [{"element": "B", "count": 4, "mean_charge": 0.4, "in_the_perfect_crystal": 0.21}]}, "0": {"guest": -1.09, "atom_that_it_replaces": -0.21, "nearest_neighbours": [{"element": "B", "count": 3, "mean_charge": 0.47, "in_the_perfect_crystal": 0.21}]}}}, "second_code": {"method": "Our DFT code repeated the stable states in r²SCAN as single points on VASP's structures and spins, with its own PAW files and its own energies of the elements. It then searched each for a lower electronic state, with the spin free and the atoms held. The structures, the band edges, any change in a larger supercell and any hydrogen-like estimate are taken from the first calculation, so those aren't checked.", "levels_above_valence_band": {"(+1/0)": {"VASP_eV": 1.62, "dft_eV": 1.64, "difference_as_percent_of_the_gap": 1.1}}, "formation_energy_from_the_elements_in_mid_gap": {"VASP_eV": 1.08, "dft_eV": 1.04, "difference_as_percent": -3.7}, "search_by_charge": {"+1": "It found no state more than 0.05 eV lower.", "0": "It found no state more than 0.05 eV lower."}}, "g0w0": {"method": "Our DFT code ran G₀W₀ from r²SCAN, without spin–orbit coupling, on the host's own cell, with a k-mesh of 5×5×5, and on the defect's closed shells, with the supercell's 54 sites and one k-point. A closed shell's quasiparticle gives the level with the atoms held, and our own code corrects that for the cell's size, taking its charge as a point. VASP's energy of the relaxation that follows is added where an electron leaves, and subtracted where one arrives. A level that takes several electrons at once is the mean of its steps. These levels weren't converged in the cell's size or checked against measurements, and a d or f level can depend strongly on the functional from which G₀W₀ starts.", "host's_gap_eV": 2.01, "levels": {"(+1/0)": {"r²SCAN's_level_as_percent_of_HSE06's_gap": 89, "G₀W₀'s_level_above_its_valence_band_eV": 1.8, "as_percent_of_its_gap": 90, "steps": [{"from_charge": 1, "to_charge": 0, "G₀W₀'s_level_with_the_atoms_held_eV": 1.99, "r²SCAN's_relaxation_energy_eV": 0.23, "doubt": "Relaxed from its copy nearest the initial structure, the final state lies 0.23 eV higher in this supercell, so the relaxation energy is unsure by at least that difference.", "change_in_a_larger_supercell_eV": 0.04}]}}}}, "HSE06": {"method": {"name": "HSE06 supercell at one k-point, with the atoms relaxed from where r²SCAN left them after a search in PBEsol, and corrected for its size, with r²SCAN's changes of energy in a larger supercell of 128 atoms at four k-points", "program": "Our DFT code, after the semilocal runs in VASP 6.6.1, with our own scripts for the search, the relaxations and the size correction", "known_error": "As it's run here, 19 levels of single donors were 0.10 eV from measured ones on average, or 32% of their mean depth. It gave no value for 1 more, which may be the harder ones. The tests of the method as it's run here weren't blind: the calculation, and our rules for which values count, were refined after results on those cases had been seen, though nothing was fitted to them. With an earlier build of VASP, no larger supercell and the atoms held, a blind test missed our pass mark on 20 donors, whose depths were 0.13 eV from measured ones on average (59% of the mean depth)."}, "values": {"host_band_gap_eV": 1.83, "stable_charges": [1, 0], "further_charges_may_be_stable": true, "transition_levels": [{"charges": "+1/0", "above_valence_band_eV": 1.72, "below_conduction_band_eV": 0.11}]}}, "DD-RSH-CAM": {"method": {"name": "DD-RSH-CAM supercell at one k-point, with the atoms relaxed from where r²SCAN left them after a search in PBEsol, and corrected for its size, with r²SCAN's changes of energy in a larger supercell of 128 atoms at four k-points", "program": "Our DFT code, after the semilocal runs in VASP 6.6.1, with our own scripts for the search, the relaxations and the size correction", "known_error": "As it's run here, 20 levels of single donors were 0.15 eV from measured ones on average, or 50% of their mean depth, and mostly too deep. The tests of the method as it's run here weren't blind: the calculation, and our rules for which values count, were refined after results on those cases had been seen, though nothing was fitted to them. With an earlier build of VASP, no larger supercell and the atoms held, a blind test missed our pass mark on 17 donors, whose depths were 0.19 eV from measured ones on average (79% of the mean depth)."}, "values": {"host_band_gap_eV": 1.79, "stable_charges": [1, 0], "further_charges_may_be_stable": true, "transition_levels": [{"charges": "+1/0", "above_valence_band_eV": 1.7, "below_conduction_band_eV": 0.09}]}}}, "agreement": "The functionals r²SCAN, HSE06 and DD-RSH-CAM agree that this defect can turn positive (a donor level), and that it is stable at a charge of +1 and 0. A level counts here however deep it is, and needn't dope the crystal. Further charges may be stable in each. The one level that can be compared is (+1/0): r²SCAN, HSE06 and DD-RSH-CAM put it 89%, 94% and 95% of the way up their gaps, and differ by 6% of the gap. These results aren't independent: the hybrids start from r²SCAN's structures and spins, or from each other's, and try no other charge, and r²SCAN takes HSE06's band edges.", "formation_energy_from_the_elements_in_mid_gap": {"about": "The guest comes from its element at 0 K, and any atom that it replaces returns to its own, so no compound limits their chemical potentials. The Fermi level is in the middle of HSE06's gap, and each method has its own lowest charge there. The elements have r²SCAN's structures and magnetic orders in each method, but for weak moments and moves worth under 0.05 eV, and any change that r²SCAN found in a larger supercell is added in each. Unless it's noted otherwise, the r²SCAN and rev-vdW-DF2 values are VASP's, shifted by our DFT code's difference from it on single points in r²SCAN. The HSE06 value comes from the same code and supercells as its levels, with no dispersion forces. The rev-vdW-DF2 value comes from single points in VASP on r²SCAN's structures and spins, at each charge within 0.5 eV of the lowest in r²SCAN. HSE06's and rev-vdW-DF2's formation energies haven't been checked against measurements.", "r²SCAN": {"program": "VASP, shifted towards our DFT code", "charge": 1, "energy_eV": 1.04}, "HSE06": {"program": "our DFT code", "charge": 1, "energy_eV": 1.14, "by_charge_with_fermi_level_at_valence_band_top_eV": {"+1": 0.22, "0": 1.94}}, "rev-vdW-DF2": {"program": "VASP, shifted towards our DFT code", "charge": 1, "energy_eV": 0.87}, "agreement": {"on_the_sign": "they agree", "spread_eV": 0.27, "spread_as_percent_of_the_mean_size": 27}}, "explaining_quantities": {"about": "These are for the first supercell, and the charges that came out stable, except those whose energy is only an estimate. Each functional relaxes from the last one's structure, and stops once it's predicted to gain under 8 meV more (16 in r²SCAN, after its first step), so distances may be a few hundredths of an Å off its own minimum, or still the last one's. One k-point can split bonds that should be equal, by as much as 6% for a soft centre in a narrow gap, and so a splitting of that size doesn't show a real distortion. A guest's move off its site may be false too. Orbitals are Kohn–Sham ones at the supercell's one k-point, which misses the band edges, and count from that functional's own valence-band top with no correction for the cell's charge, so they aren't transition levels. The nearest atoms needn't all be bonded.", "host_band_edges_on_r²SCAN's_structure_with_the_mean_potentials_aligned": {"r²SCAN": {"valence_band_top_eV": 0.0, "conduction_band_bottom_eV": 1.37}, "HSE06": {"valence_band_top_eV": -0.3, "conduction_band_bottom_eV": 1.52}}, "host_static_permittivity_in_r²SCAN_principal_values": [9.4, 9.4, 9.4], "r²SCAN": {"moments_and_shares": "within VASP's atomic spheres", "nearest_atoms_of_the_replaced_atom_Å": {"B": [2.07, 2.07, 2.08, 2.08]}, "by_charge": {"+1": {"no_atom_moved_in_this_functional": true, "nearest_atoms_Å": {"B": [2.02, 2.03, 2.03, 2.03]}, "guest_off_its_site_Å": 0.01, "largest_move_of_a_host_atom_Å": 0.05, "the_cell's_moment_μB": 0, "highest_filled_orbital": {"eV": -0.4, "percent_on_the_guest": 1}, "lowest_empty_orbital": {"eV": 1.7, "percent_on_the_guest": 9}}, "0": {"nearest_atoms_Å": {"B": [1.94, 1.99, 2.0, 2.48]}, "guest_off_its_site_Å": 0.18, "largest_move_of_a_host_atom_Å": 0.24, "the_cell's_moment_μB": 1, "moment_on_the_guest_μB": 0.07, "highest_filled_orbital": {"eV": 1.04, "percent_on_the_guest": 16}, "lowest_empty_orbital": {"eV": 1.89, "percent_on_the_guest": 4}}}}, "HSE06": {"moments_and_shares": "Hirshfeld's and Voronoi's, in our DFT code", "nearest_atoms_of_the_replaced_atom_Å": {"B": [2.07, 2.07, 2.08, 2.08]}, "by_charge": {"+1": {"no_atom_moved_in_this_functional": true, "nearest_atoms_Å": {"B": [2.02, 2.03, 2.03, 2.03]}, "guest_off_its_site_Å": 0.01, "largest_move_of_a_host_atom_Å": 0.05, "the_cell's_moment_μB": 0, "highest_filled_orbital": {"eV": -0.47, "percent_on_the_guest": 1}, "lowest_empty_orbital": {"eV": 2.23, "percent_on_the_guest": 8}}, "0": {"nearest_atoms_Å": {"B": [1.95, 1.98, 1.99, 2.47]}, "guest_off_its_site_Å": 0.15, "largest_move_of_a_host_atom_Å": 0.26, "the_cell's_moment_μB": 1, "moment_on_the_guest_μB": 0.13, "highest_filled_orbital": {"eV": 1.2, "percent_on_the_guest": 13}, "lowest_empty_orbital": {"eV": 2.35, "percent_on_the_guest": 4}}}}, "DD-RSH-CAM": {"moments_and_shares": "Hirshfeld's and Voronoi's, in our DFT code", "nearest_atoms_of_the_replaced_atom_Å": {"B": [2.07, 2.07, 2.08, 2.08]}, "by_charge": {"+1": {"no_atom_moved_in_this_functional": true, "nearest_atoms_Å": {"B": [2.02, 2.03, 2.03, 2.03]}, "guest_off_its_site_Å": 0.01, "largest_move_of_a_host_atom_Å": 0.05, "the_cell's_moment_μB": 0, "highest_filled_orbital": {"eV": -0.46, "percent_on_the_guest": 1}, "lowest_empty_orbital": {"eV": 2.18, "percent_on_the_guest": 8}}, "0": {"nearest_atoms_Å": {"B": [1.95, 1.99, 1.99, 2.42]}, "guest_off_its_site_Å": 0.13, "largest_move_of_a_host_atom_Å": 0.22, "the_cell's_moment_μB": 1, "moment_on_the_guest_μB": 0.14, "highest_filled_orbital": {"eV": 1.23, "percent_on_the_guest": 13}, "lowest_empty_orbital": {"eV": 2.3, "percent_on_the_guest": 4}}}}}, "structure": {"host": {"relaxed_in": "r²SCAN", "relaxed_by": "our DFT code", "cell": {"a": 4.784}, "sites": [["B", "4a", 0, 0, 0], ["As", "4c", 0.25, 0.25, 0.25]], "starting_structure": "a measured one from the Crystallography Open Database"}, "defect_in_r²SCAN": {"supercell_vectors_Å": [[-7.177, 0.0, 7.177], [0.0, 7.177, 7.177], [-7.177, 7.177, 0.0]], "the_16_nearest_atoms_from_the_guest_by_charge_Å": {"+1": [["B", -1.17, -1.17, -1.17], ["B", 1.17, -1.17, 1.17], ["B", 1.17, 1.17, -1.17], ["B", -1.17, 1.18, 1.17], ["As", -2.39, -2.38, 0.01], ["As", -2.39, -0.01, 2.38], ["As", -0.01, -2.39, 2.38], ["As", 2.39, 0.02, 2.38], ["As", 0.02, 2.39, 2.38], ["As", 2.39, 2.39, 0.01], ["As", 2.39, -2.39, -0.02], ["As", 0.02, -2.39, -2.39], ["As", -2.39, 0.02, -2.39], ["As", -2.39, 2.39, -0.02], ["As", 2.39, -0.01, -2.39], ["As", -0.02, 2.39, -2.4]], "0": [["B", 1.09, 1.1, -1.18], ["B", 1.08, -1.25, 1.13], ["B", -1.26, 1.08, 1.12], ["B", -1.48, -1.46, -1.35], ["As", 2.27, 2.28, -0.05], ["As", 2.27, -0.11, 2.33], ["As", -0.12, 2.28, 2.33], ["As", 2.26, -0.12, -2.44], ["As", -0.13, 2.27, -2.44], ["As", 2.26, -2.49, -0.08], ["As", -2.51, 2.26, -0.08], ["As", -0.14, -2.49, 2.3], ["As", -2.5, -0.13, 2.3], ["As", -0.14, -2.52, -2.46], ["As", -2.54, -0.13, -2.46], ["As", -2.55, -2.53, -0.08]]}}}, "notes": {"on all the methods": ["Charges from +1 to −1 were calculated, in a supercell of 54 atoms whose images lie 10.1 Å apart. There, at one mean-value k-point, away from Γ, VASP relaxed 29 defect structures with PBEsol, and then, with r²SCAN, the best at each charge that the defect held. A relaxation stops, often at its first step in the second functional, once it is predicted to gain under 4 meV more in the first or 8 meV in the second (16 after its first step), and that gain is counted. One that runs out of steps may have up to 50 meV left. The size correction (after Kumagai and Oba) uses a static permittivity of 9.4. Of the structures in PBEsol, 16 began from random distortions, at charges of +1 and 0. Where PBEsol left other forms near the best there, the lowest few were relaxed in r²SCAN too. Last, two in PBEsol began from the best structure of a nearby charge. That stage found no clearly lower state that is counted.", "At a charge of −1 the extra electrons spread widely from each of the search's usual starting structures that settled in PBEsol, whose conduction band lies too low. So four distorted starting structures were relaxed again at a k-point where that band lies 0.25 eV higher. None gave a settled structure with those electrons localised in the gap. A DX centre isn't ruled out.", "Only the nearest neighbours are listed, so longer bonds may be left out.", "Every value leaves out spin–orbit coupling, which in r²SCAN narrows the host's gap by 0.07 eV (5%).", "The host was relaxed with its symmetry kept. On a coarser k-mesh that both codes took, VASP's gap with the supercell's PAW files differs from our DFT code's in HSE06 by +0.004 eV (+0.2%), and in DD-RSH-CAM by +0.047 eV (+2.6%). The conduction-band bottom is set by our DFT code's gap, so depths below it from VASP's cells would change by as much against VASP's own.", "DD-RSH-CAM's share of exact exchange comes from the electronic permittivity in r²SCAN, and wasn't made self-consistent. Fitted to the screening in the random-phase approximation on r²SCAN's bands, its inverse range is 1.37 Å⁻¹.", "The search can still miss a lower structure. In 91 settled defects of a random sample, twelve further random starting structures at each charge that they held lowered the least energy at some Fermi level by over 0.1 eV in 11, in r²SCAN's first supercell. The median of those falls was 0.4 eV (17% of the gap), and the largest 1.9 eV. Counting unstable charges too, 27 of 424 states fell by over 0.1 eV. This record's values include no such further random structures.", "To scale any error here, 0.1 eV is 5.5% of this crystal's gap in HSE06. The tests and other runs of ours that the methods' notes cite mostly used earlier builds of the programs."], "on r²SCAN": ["Aligned by the mean electrostatic potential, HSE06's valence-band top lies 0.30 eV below r²SCAN's, and its conduction-band bottom 0.15 eV above r²SCAN's, whose gap is 1.37 eV with the supercell's settings. Unless it is said below, a deep level stays put while those edges move, so its depth changes by that edge's shift.", "With r²SCAN, VASP also relaxed the states that are stable or nearly so in a larger supercell, of 128 atoms whose images lie 13.5 Å apart, and corrected them likewise. That changed their energies by −0.03 eV at +1, +0.01 eV at 0 and +0.06 eV at 0 with the electron trapped. In that cell they and the perfect crystal were last relaxed with four k-points in place of one, which by itself changed their energies by up to 0.04 eV, except that a state with a trapped or a widely spread carrier kept one, and takes that change from a state without it. The results include those changes, while the structures and the relaxation that follows a capture are the first cell's. Any other charge takes the change of the nearest one that was repeated without a trapped carrier. Counting from the valence-band top, the first cell alone gave (+1/0) at 1.58 eV.", "Where one more hole or electron leaves the structure and the other spins much as they were, the number of such carriers that are taken to move with their band edge grows by at most one, and beyond the stable charges it doesn't fall. ", "At a charge of +1, it has 4 B at 2.03 Å, where As had 4 B at 2.07 Å. At a charge of 0, with one unpaired electron and 56% of the atoms' spin on one B, it has 3 B at 1.94 to 2.00 Å, where As had 4 B at 2.07 Å (of which 1 B is now 2.48 Å away).", "These energies put the crystal 23 meV per atom above its competing phases of other formulas, which is within the functional's error, so it is taken as level with them, which narrows the chemical potentials' range or fixes them.", "At a charge of 0 the defect can capture a hole from the valence-band top, which frees 1.62 eV. The atoms then move, by 1.7 amu^½ Å in mass-weighted distance, and give 0.49 eV to phonons, so the emission peaks at 1.13 eV. By the forces that set off that motion, the phonons' mean energy is 46 meV, and so the Huang–Rhys factor is 11. That makes the band 0.35 eV wide at half its height in the cold, and 0.42 eV at 300 K. The two states' parabolas cross 0.65 eV up, which is the classical barrier to capture without light. Any error in HSE06's gap passes into these energies. Stiff modes rule the phonons' mean energy, so the Huang–Rhys factor is a lower bound. In our tests of an earlier version of this method in GaN, emission peaks were 0.15 to 0.9 eV too low, or 4 to 26% of its gap.", "At a charge of −1, where it isn't stable, the last carriers may be the band's own, which only so small a cell holds near the defect.", "The chemical potentials rest on energies at 0 K in r²SCAN, by our DFT code, of the elements, the host and any competing phases, each relaxed within its symmetry and searched for lower magnetic states in small cells. Those phases were picked from lists of known and predicted crystals by earlier calculations and learned potentials' estimates, so one may have been missed. Unmeasured cells that seem to be only the host with a little of the guest weren't counted.", "The potentials depend on a compound of which our lists have no measured structure. If it isn't really so stable, the defect would usually cost less."], "on HSE06": ["Our DFT code then relaxed the perfect cell and four of the defect's structures in HSE06, on the same lattice. The perfect cell's atoms hardly moved. The valence-band top is the perfect cell's highest level, moved by HSE06's step from its k-point to the true top, and the gap of 1.8 eV is HSE06's by our DFT code.", "At each structure's end our DFT code searched for a lower electronic state, with the net spin free. The atoms were held in that search, so it can miss a state that is lower only once they have moved. For the states that count it found none more than 0.03 eV lower.", "With r²SCAN, VASP also relaxed the states that are stable or nearly so in a larger supercell, of 128 atoms whose images lie 13.5 Å apart, and corrected them likewise. That changed their energies by −0.03 eV at +1 and +0.01 eV at 0. In that cell they and the perfect crystal were last relaxed with four k-points in place of one, which by itself changed their energies by up to 0.04 eV, except that a state with a trapped or a widely spread carrier kept one, and takes that change from a state without it. HSE06 wasn't run in that cell, and its energies at those charges are given the same changes. Any other charge takes the change of the nearest one that was repeated without a trapped carrier. Where its own electron is spread and not trapped, that state takes the change of the one without it.", "As the Fermi level rises through the gap, the defect's charge goes from +1 to 0. (+1/0) lies 1.72 eV above the valence-band top and 0.11 eV below the conduction-band bottom. No negative state was found to be stable in the gap (though the crossing (0/−1) lies only 0.45 eV inside the conduction band).", "Counting from the valence-band top, the study from r²SCAN's energies, in the same gap, has (+1/0) at 1.62 eV.", "At a charge of +1, it has 4 B at 2.03 Å, where As had 4 B at 2.07 Å. At a charge of 0, with one unpaired electron and 34% of the atoms' spin on one B, it has 3 B at 1.95 to 1.99 Å, where As had 4 B at 2.07 Å (of which 1 B is now 2.47 Å away).", "The defect's own relaxation in HSE06 gained 0.00 eV at +1, 0.01 eV at 0 and 0.01 eV at −1."], "on DD-RSH-CAM": ["Our DFT code then relaxed the perfect cell and four of the defect's structures in DD-RSH-CAM, on the same lattice. The perfect cell's atoms hardly moved. The valence-band top is the perfect cell's highest level, moved by DD-RSH-CAM's step from its k-point to the true top, and the gap of 1.8 eV is DD-RSH-CAM's by our DFT code. DD-RSH-CAM's share of exact exchange falls from 100% at short range to 11% at long range, which is the inverse of the crystal's electronic permittivity, and is half way between at 0.3 Å.", "At each structure's end our DFT code searched for a lower electronic state, with the net spin free. The atoms were held in that search, so it can miss a state that is lower only once they have moved. For the states that count it found none more than 0.03 eV lower.", "With r²SCAN, VASP also relaxed the states that are stable or nearly so in a larger supercell, of 128 atoms whose images lie 13.5 Å apart, and corrected them likewise. That changed their energies by −0.03 eV at +1 and +0.01 eV at 0. In that cell they and the perfect crystal were last relaxed with four k-points in place of one, which by itself changed their energies by up to 0.04 eV, except that a state with a trapped or a widely spread carrier kept one, and takes that change from a state without it. DD-RSH-CAM wasn't run in that cell, and its energies at those charges are given the same changes. Any other charge takes the change of the nearest one that was repeated without a trapped carrier. Where its own electron is spread and not trapped, that state takes the change of the one without it.", "As the Fermi level rises through the gap, the defect's charge goes from +1 to 0. (+1/0) lies 1.70 eV above the valence-band top and 0.09 eV below the conduction-band bottom. No negative state was found to be stable in the gap (though the crossing (0/−1) lies only 0.38 eV inside the conduction band).", "Counting from the valence-band top, the study from r²SCAN's energies, in HSE06's gap of 1.8 eV, has (+1/0) at 1.62 eV. That puts (+1/0) 0.21 eV below HSE06's conduction-band bottom.", "At a charge of +1, it has 4 B at 2.03 Å, where As had 4 B at 2.07 Å. At a charge of 0, with one unpaired electron and 43% of the atoms' spin on one B and one S, it has 3 B at 1.95 to 1.99 Å, where As had 4 B at 2.07 Å (of which 1 B is now 2.42 Å away).", "The defect's own relaxation in DD-RSH-CAM gained 0.00 eV at +1, 0.01 eV at 0 and 0.00 eV at −1."]}, "run_times": ["HSE06 single point, with a search for lower states, in our DFT code (54 atoms): 76 s on 8 vCPUs (AMD EPYC).", "HSE06 relaxation, with a search for lower states, in our DFT code, 5 runs (54 atoms): 43 to 420 s each on 8 vCPUs (AMD EPYC, Intel Xeon).", "HSE06 band edges of the host in our DFT code (2 atoms): 4 s on 16 vCPUs (AMD EPYC).", "DD-RSH-CAM single point, with a search for lower states, in our DFT code (54 atoms): 85 s on 8 vCPUs (AMD EPYC).", "DD-RSH-CAM relaxation, with a search for lower states, in our DFT code, 5 runs (54 atoms): 68 to 231 s each on 8 vCPUs (AMD EPYC, Intel Xeon).", "DD-RSH-CAM band edges of the host in our DFT code (2 atoms): 4 s on 16 vCPUs (AMD EPYC).", "HSE06 single point of a reference in our DFT code, 2 runs (2 to 32 atoms): 28 to 44 s each on 8 vCPUs (AMD EPYC).", "r²SCAN single point, with a search for lower states, in our DFT code, 3 runs (54 atoms): 27 to 71 s each on 8 vCPUs (AMD EPYC, Intel Xeon).", "r²SCAN single point of a reference in our DFT code, 2 runs (2 to 32 atoms): 5 to 6 s each on 8 vCPUs (AMD EPYC).", "G₀W₀ of the host in our DFT code (2 atoms): 21 s on 16 vCPUs (Intel Xeon).", "G₀W₀ of a doped supercell in our DFT code (54 atoms): 41 s on 16 vCPUs (AMD EPYC)."]}